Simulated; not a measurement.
{"formula": "YCo3GeB", "space_group": "P6/mmm", "property": "magnetic ground state among collinear orders", "method": {"name": "r²SCAN", "program": "dft", "known_error": "On metals of V to Ni other than oxides and halides in our tests, it told rightly whether a magnet has a net moment or is an antiferromagnet in 82 of 96, made strong magnets' net moments 14% too large on average, and gave moments to 13 of 22 that have no magnetic order. Its competing phases and elements may have used any of our builds. Put on one zero, their energies agreed within 0.13 meV per atom in nine of ten, but about one magnetic run in fifty ended in another state."}, "notes": ["The moments are spins alone, and a site's is that within a sphere whose radius is about 0.4 of its atom's shortest bond.", "A label such as Y2 counts that element's sites, in the structure's order.", "r²SCAN puts the magnetic metals Cr, Fe and Co too low in energy beside many of their compounds, so one that has been made can seem unstable, most of all where that element is among its competing phases.", "Plain r²SCAN's moments in the antiferromagnetic metals that we tested were about right where the measured ones are large, but 1 to 2 μB too high where those are about 2 μB or less. Plain r²SCAN also gives moments, small or large, to many metals that have no magnetic order."], "caution": "Some of these results are doubtful; see the notes after them.", "structure": {"cell": {"a": 5.151, "c": 6.495}, "sites": [["Y", "1a", 0, 0, 0], ["Y", "1b", 0, 0, 0.5], ["Co", "6i", 0.5, 0, 0.2906], ["Ge", "2c", "1/3", "2/3", 0], ["B", "2d", "1/3", "2/3", 0.5]], "relaxed_in": "r²SCAN", "starting_structure": "a calculated one, made by putting other elements into a structure from the Materials Project or the Crystallography Open Database and relaxing it with the learned potential PET-OMat"}, "values": {"magnetic_order": "antiferromagnetic", "kind_of_order_is_decided_in_this_method": false, "net_moment_μB_per_formula_unit": 0.0, "site_moments_μB": {"Y2": [0.06, -0.06], "Co": [0.25, -0.25]}, "list_of_orders": [{"order": "the ground state's order (spins opposed in none of the Co–Co pairs at 3.75 Å and all at 3.77 Å)", "energy_meV_per_magnetic_atom": -0.6}, {"order": "no moments", "energy_meV_per_magnetic_atom": 0}]}, "ground_state": {"method": "r²SCAN", "program": "dft", "energy_above_hull_meV_per_atom": 26}, "notes_on_the_results": {"notes": ["By their coarse meshes of k-points, the list's energies can be several meV off.", "The magnetic order is undecided, since the lowest states are too close to rank with confidence. The values are for one of them. Spins are parallel out to 3.75 Å, and opposed in all of the Co–Co pairs at 3.77 Å and in none at 4.46 Å. The spins form (001) layers 2.7 to 3.8 Å apart, two up and two down. DFT often gives a metal weak moments that the real one lacks, so this one's may not be real.", "This is the lowest state found from 11 collinear starts. The list's distances and energies, per Co, are from rougher runs with fewer k-points, on the structure relaxed from parallel spins. With the two compared states relaxed and with the full k-points, this state lies 1.9 meV per Co below the state without moments."]}}